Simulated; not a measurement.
{"formula": "CeP5", "space_group": "P2_1/m", "property": "Bader charges", "method": {"name": "r²SCAN, with Bader's analysis of the density", "program": "our DFT code", "known_error": "In our tests on over 100 crystals, our DFT code's and VASP's mean charges of an element differed by 0.01 e in the median, and by about 0.3 e at most, in perchlorates, where our DFT code's match a calculation with all the electrons."}, "notes": ["Sites are numbered by element in the order of the structure's list, and are given only where an element's atoms differ by 0.05 e or more.", "A Bader charge is not an oxidation state: in a salt it's usually smaller, and in an alloy it also counts how the atoms share the space.", "Our own script averages the atoms' charges, and gives any maximum of the density on a bond between two like atoms of a non-metal or metalloid to those atoms.", "The remaining notes are on the crystal's structure and ground state.", "The measured crystal that matches it was made under high pressure, and may be only metastable at normal pressure.", "r²SCAN leaves the 4f electron of trivalent Ce at the Fermi level, which can make an insulator a metal. A partly filled 4f shell has several states in r²SCAN, and a calculation can end in one that is up to 0.1 eV per atom above the lowest.", "In our tests on intermetallic compounds and pnictides of trivalent Ce, HSE06 closed so narrow a gap in about half, and widened it in most others. So the gap in r²SCAN can be too wide as well as too narrow, and the crystal may be a metal.", "r²SCAN can choose the wrong magnetic order, or give one to a crystal that really has none."], "caution": "The crystal's structure or ground state is in some doubt; see the notes after the results.", "structure": {"cell": {"a": 4.924, "b": 9.637, "c": 5.545, "beta": 105.11}, "sites": [["Ce", "2e", 0.0347, 0.25, 0.3712], ["P", "2e", 0.2895, 0.25, 0.9264], ["P", "4f", 0.2937, 0.5402, 0.3914], ["P", "4f", 0.3803, 0.5905, 0.0377]], "relaxed_in": "r²SCAN", "starting_structure": "a measured one from the Crystallography Open Database"}, "values": {"mean_charges_e": {"Ce": 1.74, "P": -0.35}, "charges_of_unlike_sites_e": {"P1": -0.48, "P2": -0.47, "P3": -0.17}, "mean_basin_volumes_Å3": {"Ce": 20.9, "P": 21.2}}, "ground_state": {"method": "r²SCAN", "program": "our DFT code", "energy_above_hull_meV_per_atom": 0, "magnetic_order": "antiferromagnetic", "kind_of_order_is_decided_in_this_method": false}, "notes_on_the_results": {"notes": ["The remaining notes are on the crystal's structure and ground state.", "The magnetic order is undecided, since the lowest states are too close to rank with confidence."]}, "run_times": {"this_property": ["Our DFT code, r²SCAN single point with Bader charges (24 atoms, 192 k-points, spin-polarised): 2.9 min on 16 vCPUs (AMD EPYC)."]}}